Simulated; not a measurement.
{"formula": "LiZnAs", "space_group": "F-43m", "property": "orbital make-up of the electronic states", "method": {"name": "r²SCAN, with Löwdin's projections of the states", "program": "our DFT code", "known_error": "In our tests on 61 crystals, our DFT code and VASP agreed within 0.05 eV on a centre and 1 point on a share nine times in ten, but another choice of orbitals often changes a share by 10 to 60% of itself, and typically moves a centre by 0.1 eV, or by 0.3 for an early metal's d and 0.7 for a metal's p."}, "notes": ["Our DFT code projects the states on free atoms' orbitals, made orthogonal by Löwdin's method, and our own script averages over energy, so counts and shares are approximate.", "A shell's centre is the mean energy of the middle 80% of its filled states, over all its element's atoms, and its marks are the means around their 10% and 90% points. Its count includes its share of the bonds, so a formally empty shell has one too.", "In our tests against measurement (in arXiv:1505.05245 and arXiv:2007.11150), r²SCAN put the d states of Zn and Cd 1.6 to 3.2 eV too high.", "Energies are from the valence-band top, and states are counted down to −17 eV. A shell may have gaps between its marks, so its centre is a mean and needn't be a level. Weight in a distant band can pull a mark far out, and the centre too.", "The shares of the highest filled and the lowest empty state are means over any states that are degenerate with them. Those within 0.3 eV can differ, since a flatter band nearby can outweigh that state.", "The remaining notes are on the crystal's structure and ground state.", "The gap in r²SCAN is typically 20 to 30% too narrow, by our tests."], "caution": "Some of these results are doubtful; see the notes after them.", "structure": {"cell": {"a": 5.905}, "sites": [["Li", "4a", 0, 0, 0], ["Zn", "4b", 0.5, 0.5, 0.5], ["As", "4c", 0.25, 0.25, 0.25]], "relaxed_in": "r²SCAN", "starting_structure": "a calculated one from the Materials Project"}, "values": {"filled_shells": {"Zn 3d": {"electrons_per_atom": 10.0, "centre_eV": -7.31, "lower_mark_eV": -7.4, "upper_mark_eV": -7.1}, "As 4s": {"electrons_per_atom": 1.7, "centre_eV": -11.1, "lower_mark_eV": -11.7, "upper_mark_eV": -7.0}, "As 4p": {"electrons_per_atom": 4.8, "centre_eV": -2.81, "lower_mark_eV": -5.6, "upper_mark_eV": -1.1}}, "shares_within_0.3_eV_of_the_valence_band_top_percent": {"As 4p": 92, "Zn 3d": 4, "the rest": 4}, "shares_within_0.3_eV_of_the_conduction_band_bottom_percent": {"As 4s": 23, "As 4p": 6, "the rest": 71}, "shares_of_the_highest_filled_state_percent": {"As 4p": 94, "Zn 3d": 4, "the rest": 1}, "shares_of_the_lowest_empty_state_percent": {"As 4s": 48, "the rest": 52}}, "ground_state": {"method": "r²SCAN", "program": "our DFT code", "energy_above_hull_meV_per_atom": 0, "magnetic_order": "none"}, "notes_on_the_results": {"notes": ["The rest of the states lies in shells that aren't named, such as most elements' outer s, or in no orbital, as between the atoms. At the conduction-band bottom it is so large that the named shells are a poor description. Most metals' empty p shells aren't projected on, so their neighbours' counts and shares take in part of that weight.", "The remaining notes are on the crystal's structure and ground state.", "Learned potentials relaxed some other structures of this formula and put them higher, and DFT didn't calculate them, so one may still be lower."]}, "run_times": {"this_property": ["Our DFT code, r²SCAN single point with density of states (3 atoms, 8×8×8 k-mesh, 16×16×16 k-mesh for the density of states): 6 s on 4 vCPUs (AMD EPYC)."]}}